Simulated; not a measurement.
{"formula": "Sr2CrWO6", "space_group": "P2_1/c", "property": "effective masses", "method": {"name": "r²SCAN+U without spin–orbit coupling or phonons, as the bare bands' conductivity masses, averaged over each edge's carriers at 300 K", "program": "The DFT code and BoltzTraP2 26.3.1"}, "notes": ["A carrier's mass is the harmonic mean over directions.", "The distance to the next band is the least at one k-point, among the states within 0.1 eV of the edge.", "A density-of-states mass is that of one band with both spins which would hold as many carriers.", "Spin–orbit coupling on its heavy atoms can change the masses markedly.", "The moments are held in their order, which a real crystal may have lost at 300 K. Another order, even of nearly the same energy, can halve or double a heavy mass.", "These masses can depend strongly on the U, and with the same U two codes differed by a quarter in one of our tests. Real carriers in such a crystal may hop as small polarons, which are left out.", "Coordinates of k are in the reciprocal axes of the conventional cell.", "The remaining notes are on the crystal's structure and ground state.", "The gap in r²SCAN+U may be too narrow, but a U on Mo or W can also open a gap in a crystal that is really a metal.", "The magnetic orders were compared without spin–orbit coupling, which is strong on W, and can change which is lowest.", "r²SCAN+U can choose the wrong magnetic order, or give one to a crystal that really has none."], "caution": "Some of these results are doubtful; see the notes after them.", "values": {"electron_mass_mₑ": 0.7, "electron_masses_by_direction_mₑ": {"along b": 0.46, "at 2° from a": 0.51, "at 2° from the normal to the ab plane": 6.8}, "electron_density_of_states_mass_mₑ": 0.71, "effective_density_of_conduction_states_at_300_K_per_cm3": 1.5e+19, "conduction_bottom_at": "Γ", "distance_to_the_next_conduction_band_of_its_spin_eV": 0.0, "distance_to_the_conduction_bottom_of_the_other_spin_eV": 0.83, "hole_mass_mₑ": 3.5, "hole_masses_by_direction_mₑ": {"at 3° from the normal to the ab plane": 2.0, "along b": 5.5, "at 3° from a": 5.8}, "hole_density_of_states_mass_mₑ": 3.4, "effective_density_of_valence_states_at_300_K_per_cm3": 1.5e+20, "valence_top_at": "zone-boundary point k = (0.5, 0, −1)", "distance_to_the_next_valence_band_of_its_spin_eV": 0.0, "distance_to_the_valence_top_of_the_other_spin_eV": 1.24}, "structure": {"cell": {"a": 5.555, "b": 5.527, "c": 9.682, "beta": 125.27}, "sites": [["Sr", "4e", 0.2493, 0.0064, 0.7488], ["Cr", "2a", 0, 0, 0], ["W", "2d", 0.5, 0, 0.5], ["O", "4e", 0.2136, -0.0001, 0.2489], ["O", "4e", 0.256, 0.7407, 0.0193], ["O", "4e", 0.2839, 0.2448, 0.017]], "relaxed_in": "r²SCAN+U (U = 1 eV on Cr and 3 eV on W)", "starting_structure": "a calculated one from the Alexandria database"}, "ground_state": {"method": "r²SCAN+U", "program": "dft", "energy_above_hull_meV_per_atom": 13, "magnetic_order": "ferrimagnetic"}, "notes_on_the_results": {"notes": ["The real crystal may be a metal, without these band edges.", "The remaining notes are on the crystal's structure and ground state.", "The lowest calculated mixture of competing phases rests on the fitted energy of W, with which that metal's compounds are usually off by 0.1 eV for each of its atoms, and seldom by over 0.3. Alloys and other metal-rich compounds of W are left out in r²SCAN+U, and one of them might lower the mixture."], "on_the_method": {"known_error": "We have no test on magnets or on bands as narrow as its holes', whose masses depend strongly on the functional and the U, and whose real carriers often hop as small polarons."}}, "run_times": {"this_property": ["r²SCAN+U single point with band energies, 6 runs (20 atoms, 150 k-points, spin-polarised): from 24 s (bands at 67 k-points) to 60 s (bands at 158 k-points) on 16 vCPUs (AMD EPYC), summing to 4.4 min.", "BoltzTraP2, band interpolation and Boltzmann transport (20 atoms, 4 bands, 741 irreducible k-points): 28 s on 4 vCPUs (Intel Xeon).", "Together these used 73 vCPU-minutes."]}}